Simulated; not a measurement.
{"formula": "K7TaAs4", "space_group": "Pmn2_1", "property": "spin–orbit splittings at the band edges", "method": {"name": "r²SCAN with spin–orbit coupling", "program": "dft", "known_error": "In our tests on 11 semiconductors with no atom heavier than tellurium, r²SCAN's split-off energies were typically 5% under the measured ones (in Carrier and Wei, arXiv:cond-mat/0403409), while its gaps are usually too narrow, and its spin splittings have had only one test against measurement (Sakano et al., arXiv:1205.3005)."}, "notes": ["The bands, and so the gap, were made self-consistent with spin–orbit coupling, with no atom moved.", "Coordinates of k are in the reciprocal axes of the conventional cell.", "The remaining notes are on the crystal's structure and ground state.", "The gap in r²SCAN+rVV10 is typically 20 to 30% too narrow, by our tests."], "structure": {"cell": {"a": 10.118, "b": 9.11, "c": 8.223}, "sites": [["K", "2a", 0, 0.0415, 0], ["K", "2a", 0, 0.3426, 0.2046], ["K", "2a", 0, 0.9104, 0.4722], ["K", "4b", 0.2088, 0.5351, 0.4918], ["K", "4b", 0.2145, 0.167, 0.6618], ["Ta", "2a", 0, 0.6782, 0.8678], ["As", "2a", 0, 0.4136, 0.7888], ["As", "2a", 0, 0.6857, 0.1687], ["As", "4b", 0.2051, 0.8107, 0.7717]], "relaxed_in": "r²SCAN+rVV10", "starting_structure": "a measured one from the Crystallography Open Database"}, "values": {"r²SCAN_gap_without_the_coupling_eV": 1.69, "r²SCAN_gap_with_the_coupling_eV": 1.67, "valence_top_at": "near k = (0, 0.08, 0)", "conduction_bottom_at": "near k = (0, 0.08, 0)", "valence_spin_splitting_meV": 12, "valence_spin_splitting_coefficient_α_eV_Å": 0.1, "conduction_spin_splitting_meV": 13, "conduction_spin_splitting_coefficient_α_eV_Å": 0.12}, "measured": ["Measured: band gap 1.8 eV."], "ground_state": {"method": "r²SCAN+rVV10", "program": "dft", "energy_above_hull_meV_per_atom": 0, "magnetic_order": "none"}, "notes_on_the_results": {"notes": ["Without the coupling, neither edge is a threefold level that lies clear of the other bands, so no split-off energy is given.", "Spins at the valence edge: the band's two branches lie 12 meV apart. The edge lies 0.057 Å⁻¹ from Γ, where time reversal makes them meet, and 2.4 meV higher than the band there. Near Γ they part by 2αk, with a linear coefficient α of 0.10 eV Å along [0 1 0], 0.06 along [1 0 0], and next to nothing at right angles to both. The spins mix Rashba's pattern with Dresselhaus's. Their component along any one axis makes up at most 87% of their squared length, with each direction of k weighted by its splitting squared. But the spin–orbit field that splits the branches keeps less to one axis than the spins do, since they follow it more fully along some axes than along others. The field's share, which is the largest α² over the sum of α² along α's three principal axes, is 77%, and counts as the overall share. Rashba's pattern makes up 84% of the spins' squared length, with the same weights.", "Spins at the conduction edge: the band's two branches lie 13 meV apart. The edge lies 0.057 Å⁻¹ from Γ, where time reversal makes them meet, and 3.6 meV lower than the band there. Near Γ they part by 2αk, with a linear coefficient α of 0.12 eV Å across [0 0 1] and next to nothing along it. The spins turn the opposite way to k as k goes round the point, in Dresselhaus's pattern. Their component along any one axis makes up at most 51% of their squared length, with each direction of k weighted by its splitting squared. Rashba's pattern makes up 0% of the spins' squared length, with the same weights."]}, "run_times": {"this_property": ["r²SCAN single point (24 atoms, 3×3×3 k-mesh): 37 s on 4 vCPUs (AMD EPYC).", "r²SCAN single point (24 atoms, 54 k-points): 18 s on 16 vCPUs (AMD EPYC).", "r²SCAN single point with band energies, 2 runs (24 atoms, 3×3×3 k-mesh): 15 s (bands at 8 k-points) and 33 s (bands at 47 k-points) on 16 vCPUs.", "r²SCAN+SOC single point with band energies (24 atoms, 3×3×3 k-mesh, with a search for the band edges over many further k-points): 4.4 min on 16 vCPUs (AMD EPYC).", "Together these used 90 vCPU-minutes."]}}